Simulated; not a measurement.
{"formula": "BiSeI", "space_group": "Pnma", "property": "the gap and the moments in a hybrid functional", "method": {"name": "a hybrid functional, starting from the crystal as relaxed in r²SCAN+rVV10", "program": "dft", "settings": {"hybrid": "r2SCAN0"}, "run_in": "r²SCAN0", "as_run": ["The DFT code calculated the crystal as relaxed in r²SCAN+rVV10, with no atom moved, in r²SCAN0, which has 25% exact exchange at every range, with the rest of exchange and correlation from r²SCAN."], "in_general": "Bands and any moments are made self-consistent in the hybrid from the ground state's magnetic order, with atoms held and without spin–orbit coupling. The less a crystal screens, the more exact exchange it needs. In our tests against 125 nonmagnetic solids' measured gaps, HSE06 was mostly nearer where PBE0 gave under 5 eV, which averaged 0.5 too wide. PBE0 was nearer above. Beyond 6.5 eV both fell short. The DFT code gives the levels and the moments, and our own scripts find the band edges among them.", "caveats": ["Spin–orbit coupling, which is left out, may narrow this gap. In our tests on 266 insulators with bismuth, pooled over methods from PBE and r²SCAN to hybrids and G₀W₀, it took 0.45 eV off the gap in the median, and up to 1.7."]}, "notes": ["The DFT code calculated the crystal as relaxed in r²SCAN+rVV10, with no atom moved, in r²SCAN0, which has 25% exact exchange at every range, with the rest of exchange and correlation from r²SCAN."], "structure": {"cell": {"a": 8.795, "b": 4.226, "c": 10.663}, "sites": [["Bi", "4c", 0.1256, 0.25, 0.1285], ["Se", "4c", 0.3313, 0.25, 0.4511], ["I", "4c", 0.0152, 0.25, 0.6735]], "relaxed_in": "r²SCAN+rVV10", "starting_structure": "a measured one from the Crystallography Open Database"}, "values": {"band_gap_by_r²SCAN0_in_eV": 2.99}, "notes_on_the_results": {"notes": ["Band gap (r²SCAN0): 2.99 eV, indirect, from a point near k = (0.01, 0, 0.42) to a point near k = (0.3, 0.01, 0.38). At their nearest, the two edges' k-points lie 0.21 Å⁻¹ apart. The least direct gap is 3.03 eV, at a point near k = (0.28, 0, 0.36). Spin–orbit coupling, which is left out, may narrow this gap. In our tests on 266 insulators with bismuth, pooled over methods from PBE and r²SCAN to hybrids and G₀W₀, it took 0.45 eV off the gap in the median, and up to 1.7. r²SCAN+rVV10's own gap is 1.81 eV, and its least direct gap is 1.84 eV. Here k is in the reciprocal axes of the conventional cell."]}, "run_times": {"this_calculation": ["r²SCAN0 single point with band energies (12 atoms, 32 k-points, bands at 4 k-points): 35 s on 16 vCPUs (AMD EPYC)."]}}